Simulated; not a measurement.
{"formula": "GeO2", "space_group": "R32", "property": "effective masses", "method": {"name": "r²SCAN without spin–orbit coupling or phonons, as the bare bands' conductivity masses, averaged over each edge's carriers at 300 K", "program": "The DFT code and BoltzTraP2 26.3.1", "known_error": "In our tests against HSE06 with spin–orbit coupling, r²SCAN's mean masses were 8% off for the electrons of 12 semiconductors and 13% off for the holes of nine, which were mostly too light."}, "notes": ["A carrier's mass is the harmonic mean over directions.", "The distance to the next band is the least at one k-point, among the states within 0.1 eV of the edge.", "The remaining notes are on the crystal's structure and ground state.", "The gap in r²SCAN is typically 20 to 30% too narrow, by our tests."], "structure": {"cell": {"a": 8.405, "c": 8.317}, "sites": [["Ge", "9d", 0.2163, 0, 0], ["O", "9d", 0.8017, 0, 0], ["O", "9e", 0.3212, 0, 0.5]], "relaxed_in": "r²SCAN", "starting_structure": "a calculated one from the Alexandria database"}, "values": {"electron_mass_mₑ": 0.49, "electron_masses_by_direction_mₑ": {"in the ab plane": 0.54, "along c": 0.41}, "electron_density_of_states_mass_mₑ": 0.48, "effective_density_of_conduction_states_at_300_K_per_cm3": 8.4e+18, "conduction_bottom_at": "Γ", "distance_to_the_next_conduction_band_eV": 3.35, "hole_mass_mₑ": 2.8, "hole_masses_by_direction_mₑ": {"in the ab plane": 4.5, "along c": 1.6}, "hole_density_of_states_mass_mₑ": 2.7, "effective_density_of_valence_states_at_300_K_per_cm3": 1.1e+20, "valence_top_at": "Γ", "distance_to_the_next_valence_band_eV": 0.19}, "ground_state": {"method": "r²SCAN", "program": "dft", "energy_above_hull_meV_per_atom": 118, "magnetic_order": "none"}, "notes_on_the_results": {"notes": ["The remaining notes are on the crystal's structure and ground state.", "The crystal lies 118 meV per atom above another structure of this formula, one from the Materials Project in space group P4_2/mnm."]}, "run_times": {"this_property": ["r²SCAN single point with band energies, 3 runs (9 atoms, 54 k-points): from 7 s (bands at 18 k-points) to 17 s (bands at 85 k-points) on 4 vCPUs, summing to 33 s.", "r²SCAN single point with band energies, 3 runs (9 atoms, 54 k-points): from 7 s to 10 s (both of those: bands at 320 k-points) on 16 vCPUs, summing to 27 s.", "BoltzTraP2, band interpolation and Boltzmann transport (9 atoms, 4 bands, 333 irreducible k-points): 13 s on 4 vCPUs (AMD EPYC).", "Together these used 10 vCPU-minutes."]}}